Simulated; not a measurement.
{"formula": "C6H10Cl4N2Pt", "space_group": "P2_1/c", "property": "Bader charges", "method": {"name": "r²SCAN+rVV10, with Bader's analysis of the density", "program": "our DFT code", "known_error": "In our tests on over 100 crystals, our DFT code's and VASP's mean charges of an element differed by 0.01 e in the median, and by about 0.3 e at most, in perchlorates, where our DFT code's match a calculation with all the electrons."}, "notes": ["Sites are numbered by element in the order of the structure's list, and are given only where an element's atoms differ by 0.05 e or more.", "A Bader charge is not an oxidation state: in a salt it's usually smaller, and in an alloy it also counts how the atoms share the space.", "Our own script averages the atoms' charges, and gives any maximum of the density on a bond between two like atoms of a non-metal or metalloid to those atoms.", "The values leave out spin–orbit coupling.", "The remaining notes are on the crystal's structure and ground state.", "In a crystal of molecules, the gap in r²SCAN+rVV10 was typically 35 to 45% narrower than by G₀W₀ in our tests."], "structure": {"cell": {"a": 5.959, "b": 8.776, "c": 11.675, "beta": 103.88}, "sites": [["N", "4e", 0.2687, 0.0354, 0.1303], ["H", "4e", 0.2085, 0.0117, 0.5278], ["H", "4e", 0.2444, 0.1307, 0.6525], ["H", "4e", 0.255, 0.6407, 0.2157], ["H", "4e", 0.4675, 0.6832, 0.1381], ["H", "4e", 0.4782, 0.1008, 0.5849], ["Pt", "2a", 0, 0, 0], ["C", "4e", 0.3303, 0.0476, 0.6085], ["C", "4e", 0.4016, 0.5932, 0.1864], ["C", "4e", 0.4183, 0.0608, 0.2101], ["Cl", "4e", 0.1427, 0.1678, 0.879], ["Cl", "4e", 0.188, 0.7984, 0.9324]], "relaxed_in": "r²SCAN+rVV10", "starting_structure": "a measured one from the Crystallography Open Database"}, "values": {"mean_charges_e": {"N": -1.33, "H": 0.08, "Pt": 1.32, "C": 0.37, "Cl": -0.42}, "charges_of_unlike_sites_e": {"H1": 0.05, "H2": 0.05, "H3": 0.13, "H4": 0.12, "H5": 0.03, "C1": -0.01, "C2": 0.11, "C3": 1.02}, "mean_basin_volumes_Å3": {"N": 17.2, "H": 6.2, "Pt": 13.6, "C": 9.5, "Cl": 30.5}}, "ground_state": {"method": "r²SCAN+rVV10", "program": "our DFT code", "energy_above_hull_meV_per_atom": 264, "magnetic_order": "none"}, "notes_on_the_results": {"notes": ["The basins leave out 3% of the cell, where the density is under 0.001 electrons per bohr³."]}, "run_times": {"this_property": ["Our DFT code, r²SCAN+rVV10 single point with Bader charges (46 atoms, 84 k-points): 21 s on 16 vCPUs (AMD EPYC)."]}}